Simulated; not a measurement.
{"formula": "ScSb3Te6", "space_group": "R-3m", "property": "surface energy and band edges", "of": {"face": "(0 0 0 1)", "termination": "Te, with 3 Te at 0.18 Å beneath it as cut"}, "method": {"name": "r²SCAN+rVV10 on a slab, with HSE06 for the band edges that are marked so", "program": "dft", "known_error": "In our tests on ten faces, ionisation energies were on average 0.4 eV off in HSE06 and 0.8 in r²SCAN, and up to 1.1 and 1.7 too low (MgO), and seven faces' affinities 0.3 and 0.4 eV off on average, and up to 0.9 and 1.2; the surface energy is untested."}, "notes": ["Layers, chains or molecules can stay where the learned potential left them, with forces under the limit, so the outer atoms' moves are unsure.", "The cut breaks no bond between nearest neighbours.", "The slab is bare and stoichiometric. A learned potential (PET-OMat) chose its cut and starting positions, from which r²SCAN+rVV10 relaxed it, with its middle held. A reconstruction may have been missed.", "The values leave out spin–orbit coupling.", "The remaining notes are on the crystal's structure and ground state.", "Without spin–orbit coupling, a narrow gap in r²SCAN+rVV10 of a compound of Sb, Te, Hg or Tl can be too wide as well as too narrow."], "values": {"surface_energy_J_per_m2": 0.15, "cleavage_energy_meV_per_A2": 19.0, "ionisation_energy_eV": 5.19, "electron_affinity_eV": 4.49, "ionisation_energy_hse06_eV": 5.28, "electron_affinity_hse06_eV": 4.3, "gap_at_face_eV": 0.7, "tensile_surface_stress_averaged_over_directions_N_per_m": 0.1, "outer_atoms_move_out_from_slab_middle_A": {"Te": 0.0}}, "structure": {"cell": {"a": 8.486, "c": 31.159}, "sites": [["Sc", "6c", 0, 0, 0.3897], ["Sb", "18h", 0.166, 0.834, 0.9348], ["Te", "3a", 0, 0, 0], ["Te", "6c", 0, 0, 0.2133], ["Te", "9e", 0.5, 0, 0], ["Te", "18h", 0.1575, 0.8425, 0.5524]], "relaxed_in": "r²SCAN+rVV10", "starting_structure": "an ordered model of a disordered alloy, made by putting other elements into a structure from the Materials Project or the Crystallography Open Database and relaxing it with the learned potential PET-OMat", "slab": {"atoms": 40, "thickness_A": 20.8, "surface_cell": {"a": 8.49, "b": 8.49, "gamma": 120.0}}}, "ground_state": {"method": "r²SCAN+rVV10", "program": "dft", "energy_above_hull_meV_per_atom": 8, "magnetic_order": "none"}, "run_times": {"this_property": ["The learned potential PET-OMat, first guess at the structure, which DFT may not use (20 atoms): 8 s on 4 vCPUs (AMD EPYC).", "The learned potential PET-OMat, screening and relaxations of candidate slabs, 2 runs: 5.2 min (at most 177 atoms, 1 face) and 6.1 min (at most 128 atoms, 12 faces) on 16 vCPUs.", "r²SCAN+rVV10 relaxation in a fixed cell, 2 runs (9 k-points, cell with vacuum): 11 s (20 atoms, 5 steps) and 17 s (40 atoms, 2 steps) on 16 vCPUs (AMD EPYC).", "r²SCAN+rVV10 single point, 2 runs (20 atoms, cell with vacuum): 15 s (4 k-points) and 24 s (16 k-points) on 4 vCPUs (AMD EPYC).", "r²SCAN+rVV10 single point, 2 runs: 11 s (20 atoms, 4×4×4 k-mesh) and 17 s (40 atoms, 16 k-points, cell with vacuum) on 16 vCPUs (AMD EPYC).", "r²SCAN+rVV10 single point with band energies (40 atoms, 16 k-points, bands at 7 k-points, cell with vacuum): 29 s on 16 vCPUs (AMD EPYC).", "r²SCAN+rVV10 single point with band energies, 2 runs (20 atoms, bands at 1 k-point): 14 s (25 k-points) and 19 s (36 k-points) on 4 vCPUs (AMD EPYC).", "HSE06 single point with band energies (20 atoms, 25 k-points, bands at 3 k-points): 45 s on 32 vCPUs (AMD EPYC).", "HSE06 single point (20 atoms, 4 k-points, cell with vacuum): 2.8 min on 16 vCPUs (AMD EPYC).", "Together these used 4.6 vCPU-hours."]}}